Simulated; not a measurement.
{"formula": "Ba4Ir2O9", "space_group": "P-3m1", "property": "magnetic moments under pressure", "method": {"name": "r²SCAN, from cells of slightly less and more volume with the shape and atoms relaxed, at 0 K", "program": "dft", "known_error": "In our tests of r²SCAN on three strongly magnetic metals, the net moment's fall with pressure was within 12% of the measured one in two of them, but three times too small in YFe₂, and in 29 crystals whose d ln m/d ln V was 1 or more, another meta-GGA found no magnetic order in half, and typically differed by a factor of two in the rest."}, "notes": ["The values leave out spin–orbit coupling.", "The remaining notes are on the crystal's structure and ground state.", "Without a U, r²SCAN can turn an insulating oxide or halide with moments into a metal.", "The magnetic orders were compared without spin–orbit coupling, which is strong on Ir, and can change which is lowest.", "r²SCAN can give a metal moments that are too large, or that the real one lacks, and can choose the wrong order."], "caution": "The crystal's structure or ground state is in some doubt; see the notes after the results.", "values": {"log_moment_slope_with_log_volume": 0.03, "hydrostatic_bulk_modulus_GPa": 88.8}, "structure": {"cell": {"a": 5.855, "c": 8.04}, "sites": [["Ba", "1a", 0, 0, 0], ["Ba", "1b", 0, 0, 0.5], ["Ba", "2d", "1/3", "2/3", 0.2744], ["Ir", "2d", "1/3", "2/3", 0.8539], ["O", "3e", 0.5, 0, 0], ["O", "6i", 0.1791, 0.8209, 0.7198]], "relaxed_in": "r²SCAN", "starting_structure": "a calculated one, made by putting other elements into a structure from the Materials Project or the Crystallography Open Database and relaxing it with the learned potential PET-OMat"}, "ground_state": {"method": "r²SCAN", "program": "dft", "energy_above_hull_meV_per_atom": 24, "magnetic_order": "ferromagnetic", "kind_of_order_is_decided_in_this_method": false}, "notes_on_the_results": {"notes": ["With 2% less and more volume (steps of 0.02 in ln V), and the shape and atoms relaxed, in the same magnetic order, the pressure changes by +1.87 and −1.69 GPa, which is a bulk modulus of 88.8 GPa. Each 1% of volume changes a by 0.18% and c by 0.64%.", "The integral of the spin density's size, which is 0.28 μB per atom, changes by −0.07% when squeezed and by +0.07% when stretched, so d ln m/d ln V is 0.03. The net moment doesn't change.", "The remaining notes are on the crystal's structure and ground state.", "The magnetic order is undecided, since the lowest states are too close to rank with confidence.", "The Ir ions lie on a symmetry axis and, by a rough count from the net moment, may have their d level partly filled, and no run started from a Jahn–Teller distortion that alternates from ion to ion. So r²SCAN could have missed a gap that needs such a distortion, or an order of the orbitals or charges.", "Spin–orbit coupling takes the ground state's density of states at the Fermi level from 0.17 to 0.21 per eV per atom.", "By the formula's charges, its Ir has four 5d electrons, and in an octahedron spin–orbit coupling usually leaves such an ion with no moment (J = 0). So the real crystal may well have no moments on Ir, and no order of them. In our tests K₂OsBr₆ and Ba₂YIrO₆ kept their moments even with the coupling, though both are really non-magnetic (Warzanowski et al., doi:10.1103/PhysRevB.108.125120, 2023; and Hammerath et al., arXiv:1707.06027, 2017)."]}, "run_times": {"this_property": ["r²SCAN relaxation in a fixed cell, 7 runs (15 atoms, 450 k-points, spin-polarised): from 50 s (4 steps) to 1.8 min (3 steps) on 16 vCPUs, summing to 9.0 min."]}}